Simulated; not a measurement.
{"formula": "Sr2SnSeS3", "space_group": "Ama2", "property": "refractive index and optical absorption", "method": {"name": "r²SCAN+rVV10 by independent particles, moved to HSE06's gap, without excitons, local fields, phonons or spin–orbit coupling", "program": "dft", "known_error": "In our tests on 54 crystals with direct gaps over 1.2 eV, it missed the refractive index measured below the gap by 3% on average, while Abbe numbers were about a quarter too high, and absorption near the edge was often only half the measured."}, "notes": ["The onsets share the error of HSE06's gap. In our tests on 150 semiconductors to which it gave 1 to 4 eV, HSE06 missed the measured gap by 0.3 eV on average, and was up to about 1 eV too narrow in ionic ones.", "The remaining notes are on the crystal's structure and ground state.", "The gap in r²SCAN+rVV10 is typically 20 to 30% too narrow, by our tests."], "caution": "Some of these results are doubtful; see the notes after them.", "structure": {"cell": {"a": 9.982, "b": 10.459, "c": 7.426}, "sites": [["Sr", "4a", 0, 0, 0], ["Sr", "4b", 0.25, 0.1976, 0.4287], ["Sn", "4b", 0.25, 0.2711, 0.9441], ["Se", "4b", 0.25, 0.0567, 0.7784], ["S", "4b", 0.25, 0.4383, 0.7232], ["S", "8c", 0.0549, 0.2684, 0.1337]], "relaxed_in": "r²SCAN+rVV10", "starting_structure": "a calculated one, made by putting other elements into a structure from the Materials Project or the Crystallography Open Database and relaxing it with the learned potential PET-OMat"}, "values": {"refractive_index_at_long_wavelengths": 2.27, "electronic_permittivity": 5.17, "refractive_index_at_589_nm": 2.4, "refractive_index_at_589_nm_by_polarisation": {"along a": 2.37, "along b": 2.41, "along c": 2.42}, "birefringence_at_long_wavelengths": 0.04, "birefringence_at_589_nm": 0.047, "abbe_number": 13, "onset_of_direct_absorption_at_1_per_μm_eV": 3.38, "onset_above_band_gap_eV": 0.19, "onset_of_direct_absorption_at_10_per_μm_eV": 3.57, "direct_absorption_at_589_nm_per_μm": 0, "efficiency_of_an_ideal_solar_cell_0.5_μm_thick_by_direct_absorption_percent": 1.7}, "ground_state": {"method": "r²SCAN+rVV10", "program": "dft", "energy_above_hull_meV_per_atom": 42, "magnetic_order": "none"}, "notes_on_the_results": {"notes": ["Every transition is moved up by 0.55 eV, which makes the least direct gap 3.36 eV, as in HSE06. The band gap in HSE06 is 3.19 eV, and without phonons nothing is absorbed between the two.", "The transition across r²SCAN+rVV10's least direct gap, at Γ, is allowed: its Kane energy 2|p|²/m is 4.18 eV, as a mean over polarisations (5.9 along a, 6.6 along b and 0.00 along c). That is summed over the 2 transitions within about 0.03 eV of the lowest.", "Some polarisation reaches 1 per μm at 3.36 eV, and at 3.50 eV all of them do, a spread of 0.14 eV. By axis, it is first reached at 3.36 eV along a, 3.37 eV along b and 3.50 eV along c.", "Up to 10 eV, the mean ε₂, smoothed, has peaks of 5.2 at 4.1 eV and 9.7 at 6.5 eV.", "Sunlight (AM1.5G) offers 1.1 mA/cm² above the band gap of 3.19 eV, of which a film 500 nm thick on a mirror, with no reflection at its front, absorbs 0.6 by direct transitions. With only the radiative loss of a perfect absorber with that gap, a film's efficiency would be 1.7%.", "Spin–orbit coupling, which is left out, narrows the least direct gap by 0.08 eV, and may move the onsets by as much."]}, "run_times": {"this_property": ["HSE06 single point with band energies (14 atoms, 32 k-points, bands at 3 k-points): 58 s on 16 vCPUs (AMD EPYC).", "r²SCAN+rVV10 single point with independent-particle optics, 2 runs (14 atoms, 48 k-points): 49 s (1 k-point for the optics, 50 empty bands) and 9.2 min (90 empty bands) on 4 vCPUs (AMD EPYC).", "Together these used 56 vCPU-minutes."]}}